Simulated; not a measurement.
{"formula": "PbTaF7", "space_group": "P2_1/m", "property": "phonon spectrum", "method": {"name": "harmonic phonons by finite displacements in r²SCAN", "program": "The DFT code for the forces and phonopy 4.13 for the interpolation, with our own scripts for the force constants and sums", "known_error": "In our tests of r²SCAN on insulators without moments, the highest optical frequency at Γ, without any longitudinal shift, was typically 1.3% from the measured one (91 crystals) and the entropy at 298 K 1.2% (62), with nine in ten within about 6 and 4%, but one soft polar mode was 30% too low."}, "notes": ["The force constants are from frozen waves at 8 distinct wavevectors, on a superlattice that is at least 9 Å across.", "The LO–TO splitting is from Born charges and ε∞ found by perturbation theory with r²SCAN.", "The optical frequencies at Γ are without the shift of the longitudinal modes.", "On a superlattice under 10 Å across the displacements may be off by 5% or more, since it has few of the long waves on which they rest.", "The sums over the modes are given whether or not the crystal survives to each temperature, and leave out anharmonicity and thermal expansion.", "An instability between the calculated wavevectors could be missed, as could a weak one to a uniform strain.", "The Debye temperature is that of a Debye spectrum with the same mean frequency, and can lie far from the usual one, which rests on the sound waves.", "The dispersion's lines are in the reciprocal axes of the conventional cell, and run from Γ up to the wave that doubles the primitive cell. A point with * is interpolated, which is least sure for the lowest branches, and can make a real mode imaginary. At ζ = 0 the longitudinal modes have their shift for that direction. On a superlattice under 10 Å across, a low mode with * can be off by half or more, as one was in our test of HfVGe.", "Wavevectors q are in the reciprocal axes of the conventional cell.", "The vibrations are calculated without spin–orbit coupling, which can shift them with such heavy atoms.", "The remaining notes are on the crystal's structure and ground state.", "The gap of a halide in r²SCAN is typically 25 to 35% too narrow, by our tests.", "With spin–orbit coupling a gap in r²SCAN is usually too narrow, so it needn't be nearer the real one than the gap without."], "structure": {"cell": {"a": 4.9, "b": 7.32, "c": 6.79, "beta": 93.92}, "sites": [["Pb", "2e", 0.0147, 0.25, 0.3187], ["Ta", "2e", 0.4639, 0.25, 0.7841], ["F", "2e", 0.1614, 0.25, 0.9488], ["F", "2e", 0.5937, 0.25, 0.5118], ["F", "2e", 0.6381, 0.25, 0.0543], ["F", "4f", 0.1969, 0.0774, 0.6403], ["F", "4f", 0.3264, 0.5303, 0.2097]], "relaxed_in": "r²SCAN", "starting_structure": "a calculated one from the Materials Project"}, "values": {"has_imaginary_modes": false, "highest_frequency_cm-1": 661, "optical_frequencies_at_gamma_cm-1": [30, 47, 52, 54, 56, 67, 74, 77, 77, 80, 93, 103, 106, 109, 115, 119, 125, 130, 156, 244, 253, 257, 259, 270, 273, 276, 282, 284, 299, 306, 307, 313, 330, 337, 369, 372, 375, 413, 427, 434, 435, 449, 466, 473, 484, 552, 563, 571, 577, 649, 656], "highest_longitudinal_frequency_at_gamma_cm-1": 661, "frequencies_at_zone_boundary_cm-1": {"q = (0, 0, 1/2)": [33, 43, 45, 47, 50, 63, 63, 68, 69, 71, 80, 81, 91, 104, 107, 116, 118, 121, 127, 129, 144, 147, 249, 253, 258, 260, 270, 273, 283, 286, 288, 291, 292, 294, 317, 336, 351, 361, 367, 372, 413, 427, 436, 439, 448, 462, 515, 532, 556, 565, 568, 622, 654, 655], "q = (0, 1/2, 0)": [33, 33, 38, 38, 54, 54, 63, 63, 73, 73, 88, 88, 99, 99, 104, 104, 107, 107, 120, 120, 146, 146, 254, 254, 259, 259, 276, 276, 284, 284, 296, 296, 304, 304, 317, 317, 359, 359, 370, 370, 430, 430, 436, 436, 457, 457, 477, 477, 555, 555, 621, 621, 652, 652], "q = (1/2, 1/2, 1/2)": [36, 36, 49, 49, 52, 52, 60, 60, 80, 80, 88, 88, 100, 100, 110, 110, 124, 124, 133, 133, 149, 149, 238, 238, 258, 258, 286, 286, 293, 293, 299, 299, 309, 309, 328, 328, 346, 346, 367, 367, 417, 417, 446, 446, 455, 455, 485, 485, 560, 560, 583, 583, 651, 651], "q = (0, 1/2, 1/2)": [38, 38, 50, 50, 52, 52, 65, 65, 83, 83, 93, 93, 100, 100, 111, 111, 116, 116, 137, 137, 141, 141, 250, 250, 260, 260, 266, 266, 282, 282, 292, 292, 299, 299, 316, 316, 356, 356, 368, 368, 426, 426, 439, 439, 456, 456, 500, 500, 554, 554, 623, 623, 655, 655], "q = (1/2, 0, 1/2)": [41, 44, 48, 57, 57, 59, 64, 66, 75, 81, 83, 84, 100, 100, 114, 117, 118, 123, 134, 136, 142, 156, 230, 249, 264, 269, 274, 282, 287, 292, 296, 299, 301, 309, 324, 326, 352, 358, 359, 360, 408, 424, 429, 446, 449, 480, 490, 504, 563, 564, 564, 594, 650, 654], "q = (1/2, 0, 0)": [42, 44, 50, 50, 56, 59, 70, 73, 79, 87, 87, 88, 106, 109, 113, 117, 118, 126, 129, 140, 148, 163, 225, 249, 256, 269, 269, 270, 289, 292, 301, 301, 306, 309, 309, 311, 339, 357, 360, 365, 408, 421, 430, 448, 457, 479, 496, 499, 560, 563, 566, 618, 652, 658], "q = (1/2, 1/2, 0)": [45, 45, 51, 51, 59, 59, 74, 74, 77, 77, 90, 90, 108, 108, 110, 110, 124, 124, 129, 129, 154, 154, 236, 236, 267, 267, 281, 281, 289, 289, 297, 297, 306, 306, 312, 312, 351, 351, 359, 359, 417, 417, 440, 440, 465, 465, 489, 489, 562, 562, 592, 592, 651, 651]}, "dispersion_cm-1": {"(ζ, 0, 0)": {"ζ = 0": [0, 0, 0, 30, 47, 52, 54, 56, 74, 74, 77, 77, 93, 103, 106, 108, 115, 119, 125, 128, 130, 156, 244, 253, 259, 270, 271, 273, 282, 284, 296, 299, 306, 307, 313, 336, 337, 369, 374, 375, 413, 427, 434, 440, 449, 466, 484, 520, 552, 563, 571, 621, 656, 661], "ζ = 1/4*": [27, 39, 40, 41, 50, 58, 59, 62, 74, 80, 84, 89, 90, 110, 111, 114, 116, 124, 128, 131, 138, 158, 235, 251, 260, 266, 269, 272, 290, 293, 294, 300, 304, 306, 311, 324, 338, 365, 367, 369, 410, 425, 429, 446, 452, 475, 486, 513, 555, 562, 568, 620, 654, 659], "ζ = 1/2": [42, 44, 50, 50, 56, 59, 70, 73, 79, 87, 87, 88, 106, 109, 113, 117, 118, 126, 129, 140, 148, 163, 225, 249, 256, 269, 269, 270, 289, 292, 301, 301, 306, 309, 309, 311, 339, 357, 360, 365, 408, 421, 430, 448, 457, 479, 496, 499, 560, 563, 566, 618, 652, 658]}, "(0, ζ, 0)": {"ζ = 0": [0, 0, 0, 30, 47, 52, 54, 67, 74, 77, 77, 80, 93, 100, 106, 109, 115, 119, 119, 125, 130, 156, 244, 257, 259, 270, 270, 276, 281, 284, 295, 299, 306, 307, 313, 330, 343, 369, 372, 375, 427, 433, 434, 435, 449, 466, 473, 484, 552, 571, 577, 641, 649, 656], "ζ = 1/4*": [18, 21, 39, 44, 44, 48, 62, 64, 71, 73, 79, 88, 91, 103, 107, 109, 112, 115, 116, 120, 138, 153, 247, 258, 258, 265, 271, 279, 279, 285, 295, 301, 301, 307, 310, 327, 349, 366, 370, 373, 428, 433, 435, 436, 451, 466, 471, 482, 553, 561, 597, 637, 650, 654], "ζ = 1/2": [33, 33, 38, 38, 54, 54, 63, 63, 73, 73, 88, 88, 99, 99, 104, 104, 107, 107, 120, 120, 146, 146, 254, 254, 259, 259, 276, 276, 284, 284, 296, 296, 304, 304, 317, 317, 359, 359, 370, 370, 430, 430, 436, 436, 457, 457, 477, 477, 555, 555, 621, 621, 652, 652]}, "(0, 0, ζ)": {"ζ = 0": [0, 0, 0, 30, 47, 52, 54, 56, 70, 74, 77, 77, 90, 93, 103, 106, 115, 119, 125, 130, 151, 161, 244, 253, 258, 259, 270, 273, 282, 284, 299, 302, 306, 312, 313, 337, 341, 369, 372, 375, 413, 427, 434, 435, 449, 472, 484, 537, 552, 563, 571, 621, 653, 656], "ζ = 1/4*": [22, 27, 40, 40, 48, 51, 62, 64, 70, 73, 74, 81, 92, 98, 104, 113, 117, 120, 125, 130, 147, 154, 246, 255, 259, 259, 267, 273, 283, 286, 293, 296, 298, 304, 315, 338, 344, 366, 369, 374, 413, 427, 435, 437, 449, 462, 503, 535, 554, 563, 570, 621, 653, 656], "ζ = 1/2": [33, 43, 45, 47, 50, 63, 63, 68, 69, 71, 80, 81, 91, 104, 107, 116, 118, 121, 127, 129, 144, 147, 249, 253, 258, 260, 270, 273, 283, 286, 288, 291, 292, 294, 317, 336, 351, 361, 367, 372, 413, 427, 436, 439, 448, 462, 515, 532, 556, 565, 568, 622, 654, 655]}}, "density_of_states": {"bin_width_cm-1": 40, "percent_of_modes": [3, 15, 14, 9, 0, 1, 9, 14, 5, 4, 6, 6, 3, 2, 4, 2, 4]}, "mean_frequency_cm-1": 271, "mean_frequency_by_element_cm-1": {"Pb": 67, "Ta": 196, "F": 310}, "debye_temperature_of_the_mean_frequency_K": 519, "widest_gap_cm-1": 62, "branch_groups": [{"branches": 22, "range_cm-1": [0, 163], "kinetic_energy_percent": {"F": 57, "Pb": 27, "Ta": 16}}, {"branches": 18, "range_cm-1": [225, 375], "kinetic_energy_percent": {"F": 91}}, {"branches": 12, "range_cm-1": [408, 642], "kinetic_energy_percent": {"F": 93}}, {"branches": 2, "range_cm-1": [649, 661], "kinetic_energy_percent": {"F": 99}}], "zero_point_energy_meV_per_atom": 50.3, "vibrational_free_energy_meV_per_atom": {"50 K": 50, "100 K": 46, "200 K": 30, "298 K": 5, "600 K": -109, "1000 K": -318}, "vibrational_entropy_J_per_K_mol_atoms": {"50 K": 4.1, "100 K": 10.1, "200 K": 20.1, "298 K": 27.9, "600 K": 43.7, "1000 K": 56.0}, "isochoric_heat_capacity_J_per_K_mol_atoms": {"50 K": 6.3, "100 K": 11.2, "200 K": 17.8, "298 K": 20.9, "600 K": 23.8, "1000 K": 24.5}, "isochoric_specific_heat_at_298_K_J_per_g_K": 0.361, "mean_on_site_force_constant_N_per_m": {"Pb": 76, "Ta": 708, "F": 140}, "rms_displacement_along_one_axis_at_298_K_Å": {"Pb": 0.119, "Ta": 0.092, "F": 0.145}, "rms_displacement_along_one_axis_at_0_K_Å": {"Pb": 0.038, "Ta": 0.031, "F": 0.068}, "rms_displacement_by_axis_at_298_K_Å": {"Pb": {"a": 0.12, "b": 0.123, "c": 0.112}, "Ta": {"a": 0.085, "b": 0.091, "c": 0.097}, "F": {"a": 0.135, "b": 0.151, "c": 0.148}}}, "ground_state": {"method": "r²SCAN", "program": "dft", "energy_above_hull_meV_per_atom": 0, "magnetic_order": "none"}, "notes_on_the_results": {"notes": ["The zone's boundary is listed only where a wave doubles the cell. The softest mode there has 72% of its kinetic energy on Pb, 15% on Ta and 14% on F, and moves the atoms mostly along b. Pb moves furthest."]}, "run_times": {"this_property": ["r²SCAN single point, 33 runs (18 atoms, 48 k-points): 15 to 23 s each on 4 vCPUs (AMD EPYC), summing to 10 min.", "r²SCAN single point, 104 runs (36 atoms, 24 k-points): 10 to 19 s each on 16 vCPUs, summing to 26 min.", "r²SCAN DFPT permittivity and Born charges with their ground state (18 atoms, 40 k-points, further k-points of its own for the field's response): 12 s on 16 vCPUs (AMD EPYC).", "phonopy, phonon spectrum and thermal properties from given force constants (18 atoms): 6 s on 4 vCPUs (AMD EPYC).", "phonopy, phonon density of states from given force constants (18 atoms): 3 s on 4 vCPUs (AMD EPYC).", "phonopy, phonon dispersion from given force constants (18 atoms): 2 s on 4 vCPUs (AMD EPYC).", "Together these used 7.6 vCPU-hours."]}}